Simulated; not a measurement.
{"formula": "Ni15ZnSn4", "space_group": "P4/mmm", "property": "orbital make-up of the electronic states", "method": {"name": "r²SCAN, with Löwdin's projections of the states", "program": "our DFT code", "known_error": "In our tests on 61 crystals, our DFT code and VASP agreed within 0.05 eV on a centre and 1 point on a share nine times in ten, but another choice of orbitals often changes a share by 10 to 60% of itself, and typically moves a centre by 0.1 eV, or by 0.3 for an early metal's d and 0.7 for a metal's p."}, "notes": ["Our DFT code projects the states on free atoms' orbitals, made orthogonal by Löwdin's method, and our own script averages over energy, so counts and shares are approximate.", "A shell's centre is the mean energy of the middle 80% of its filled states, over all its element's atoms, and its marks are the means around their 10% and 90% points. Its count includes its share of the bonds, so a formally empty shell has one too.", "In our tests against measurement (in arXiv:1505.05245 and arXiv:2007.11150), r²SCAN put the d states of Zn and Cd 1.6 to 3.2 eV too high.", "Energies are from the Fermi level, and states are counted down to −12 eV, or −17 for Zn 3d, Sn 5s and Sn 5p. A shell may have gaps between its marks, so its centre is a mean and needn't be a level. Weight in a distant band can pull a mark far out, and the centre too.", "Densities of states are of both spins, and are converged to about 5%, except beside narrow peaks and in dips. Those at the Fermi level are averaged over about 0.1 eV, so beside a steep edge they take in its tail.", "The rest of the states lies in shells that aren't named, such as most elements' outer s, or in no orbital, as between the atoms. Most metals' empty p shells aren't projected on, so their neighbours' counts and shares take in part of that weight.", "These states are calculated without spin–orbit coupling, which would split Sn 5p.", "The remaining notes are on the crystal's structure and ground state.", "r²SCAN can give a metal moments that are too large, or that the real one lacks, and can choose the wrong order."], "caution": "The crystal's structure or ground state is in some doubt; see the notes after the results.", "structure": {"cell": {"a": 3.674, "c": 18.152}, "sites": [["Ni", "1a", 0, 0, 0], ["Ni", "2e", 0, 0.5, 0.5], ["Ni", "2g", 0, 0, 0.1953], ["Ni", "2g", 0, 0, 0.3982], ["Ni", "4i", 0, 0.5, 0.0914], ["Ni", "4i", 0, 0.5, 0.2958], ["Zn", "1c", 0.5, 0.5, 0], ["Sn", "2h", 0.5, 0.5, 0.1928], ["Sn", "2h", 0.5, 0.5, 0.3978]], "relaxed_in": "r²SCAN", "starting_structure": "a calculated one from the Alexandria database"}, "values": {"filled_shells": {"Ni 3d": {"electrons_per_atom": 8.9, "centre_eV": -1.78, "lower_mark_eV": -3.5, "upper_mark_eV": -0.6}, "Zn 3d": {"electrons_per_atom": 10.0, "centre_eV": -7.18, "lower_mark_eV": -7.3, "upper_mark_eV": -6.5}, "Sn 5s": {"electrons_per_atom": 1.5, "centre_eV": -8.52, "lower_mark_eV": -10.7, "upper_mark_eV": -2.9}, "Sn 5p": {"electrons_per_atom": 3.0, "centre_eV": -4.54, "lower_mark_eV": -7.2, "upper_mark_eV": -2.0}}, "states_at_the_fermi_level_per_eV_per_atom": 0.62, "mean_states_per_eV_per_atom_in_ranges_from_the_fermi_level": {"−1.5 to 0 eV": 2.2, "−0.3 to 0 eV": 0.87, "0 to 0.3 eV": 0.41, "0 to 1.5 eV": 0.43}, "shares_at_the_fermi_level_percent": {"Ni 3d": 87, "Sn 5p": 4, "Sn 5s": 2, "the rest": 6}, "states_at_the_fermi_level_per_eV_per_atom_of_its_element": {"Ni 3d": 0.72, "Zn 3d": 0.016, "Sn 5s": 0.065, "Sn 5p": 0.12}}, "ground_state": {"method": "r²SCAN", "program": "our DFT code", "energy_above_hull_meV_per_atom": 14, "magnetic_order": "ferromagnetic", "kind_of_order_is_decided_in_this_method": false}, "notes_on_the_results": {"notes": ["Within 1.5 eV of the Fermi level the density of states, per eV and atom and averaged over about 0.1 eV, is highest (3.77) at −1.15 eV. It stays above half of that from −1.43 to −0.63 eV. Within 1.5 eV of the Fermi level it is lowest (0.30) at the upper end of that range.", "The remaining notes are on the crystal's structure and ground state.", "The magnetic order is undecided, since the lowest states are too close to rank with confidence."]}, "run_times": {"this_property": ["Our DFT code, r²SCAN single point with density of states (20 atoms, 300 k-points, 1,296-point k-mesh for the density of states, spin-polarised): 4.0 min on 16 vCPUs (Intel Xeon)."]}}